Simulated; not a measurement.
{"formula": "Sr6Al7O16F", "space_group": "I-42d", "property": "electric field gradients and quadrupole couplings", "method": {"name": "r²SCAN", "program": "dft", "known_error": "In our tests on 74 crystals, 83 quadrupole couplings of various elements lay typically 10% from the measured ones, and within 25% four times in five, though small ones can be far off."}, "notes": ["The gradients are for atoms at rest. Vzz is the tensor's principal value of largest size. A coupling is the size of eQVzz/h, for the isotope's tabulated quadrupole moment Q (Stone, IAEA, INDC(NDS)-0833, 2021). A site's number counts its element's sites in the structure's order.", "The remaining notes are on the crystal's structure and ground state.", "The gap in r²SCAN is typically 20 to 30% too narrow, by our tests."], "caution": "Some of these results are doubtful; see the notes after them.", "values": {"sites": {"Sr1": {"Vzz_1e21_V_per_m2": -6.92, "asymmetry": 0.34, "isotope": "87Sr", "quadrupole_coupling_size_MHz": 51.1, "highest_NQR_line_MHz": 8.43}, "Sr2": {"Vzz_1e21_V_per_m2": 12.5, "asymmetry": 0.98, "isotope": "87Sr", "quadrupole_coupling_size_MHz": 91.9, "highest_NQR_line_MHz": 14.1}, "Sr3": {"Vzz_1e21_V_per_m2": -10.9, "asymmetry": 0.89, "isotope": "87Sr", "quadrupole_coupling_size_MHz": 80.4, "highest_NQR_line_MHz": 12.5}, "Al1": {"Vzz_1e21_V_per_m2": -0.66, "asymmetry": 0.0, "Vzz_axis": "along c", "isotope": "27Al", "quadrupole_coupling_size_MHz": 2.34, "highest_NQR_line_MHz": 0.702}, "Al2": {"Vzz_1e21_V_per_m2": -1.06, "asymmetry": 0.59, "Vzz_axis": "at right angles to c", "isotope": "27Al", "quadrupole_coupling_size_MHz": 3.74, "highest_NQR_line_MHz": 1.06}, "Al3": {"Vzz_1e21_V_per_m2": -2.1, "asymmetry": 0.28, "Vzz_axis": "towards a neighbouring O", "isotope": "27Al", "quadrupole_coupling_size_MHz": 7.43, "highest_NQR_line_MHz": 2.2}, "O1": {"Vzz_1e21_V_per_m2": 2.97, "asymmetry": 0.4, "isotope": "17O", "quadrupole_coupling_size_MHz": 1.84, "highest_NQR_line_MHz": 0.536}, "O2": {"Vzz_1e21_V_per_m2": 2.78, "asymmetry": 0.39, "isotope": "17O", "quadrupole_coupling_size_MHz": 1.72, "highest_NQR_line_MHz": 0.502}, "O3": {"Vzz_1e21_V_per_m2": -1.33, "asymmetry": 0.91, "isotope": "17O", "quadrupole_coupling_size_MHz": 0.825, "highest_NQR_line_MHz": 0.221}, "O4": {"Vzz_1e21_V_per_m2": 3.45, "asymmetry": 0.44, "isotope": "17O", "quadrupole_coupling_size_MHz": 2.13, "highest_NQR_line_MHz": 0.619}, "F": {"Vzz_1e21_V_per_m2": 1.46, "asymmetry": 0.0}}}, "structure": {"cell": {"a": 12.376, "c": 12.187}, "sites": [["Sr", "8c", 0, 0, 0.2993], ["Sr", "8d", 0.1057, 0.25, 0.125], ["Sr", "8d", 0.6403, 0.25, 0.125], ["Al", "4a", 0, 0, 0], ["Al", "8d", 0.3731, 0.25, 0.125], ["Al", "16e", 0.0163, 0.7301, 0.392], ["O", "16e", 0.0378, 0.2021, 0.7262], ["O", "16e", 0.048, 0.6021, 0.3373], ["O", "16e", 0.0669, 0.1907, 0.3119], ["O", "16e", 0.1474, 0.7153, 0.8309], ["F", "4b", 0, 0, 0.5]], "relaxed_in": "r²SCAN", "starting_structure": "a guess, made by putting other elements into another crystal's structure, and relaxing or resizing it with learned potentials"}, "ground_state": {"method": "r²SCAN", "program": "dft", "energy_above_hull_meV_per_atom": 1, "magnetic_order": "none"}, "notes_on_the_results": {"notes": ["By Löwdin's projections, Al1's p orbital along the axis of Vzz holds 0.42 electrons, and the two across it 0.40 each on average; Al2's p orbital along the axis of Vzz holds 0.43 electrons, and the two across it 0.40 each on average; Al3's p orbital along the axis of Vzz holds 0.44 electrons, and the two across it 0.40 each on average. These counts move charge from anions to cations, so they compare only between sites with like neighbours, and to about 0.03 electron. In our tests an imbalance of under 0.2 electron followed the gradient poorly.", "Where the asymmetry is near 1, Vzz's sign and axis say little."]}, "run_times": {"this_property": ["r²SCAN single point with electric field gradients (60 atoms, 45 k-points): 30 s on 16 vCPUs (AMD EPYC).", "r²SCAN single point (60 atoms, 45 k-points): 43 s on 16 vCPUs (AMD EPYC).", "Together these used 19 vCPU-minutes."]}}